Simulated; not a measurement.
{"formula": "CoSn2F6·6H2O", "space_group": "P-1", "property": "Bader charges", "method": {"name": "r²SCAN+U+rVV10 (U = 2.3 eV on Co), with Bader's analysis of the density", "program": "our DFT code", "known_error": "In our tests on over 100 crystals, our DFT code's and VASP's mean charges of an element differed by 0.01 e in the median, and by about 0.3 e at most, in perchlorates, where our DFT code's match a calculation with all the electrons."}, "notes": ["A Bader charge is not an oxidation state: in a salt it's usually smaller, and in an alloy it also counts how the atoms share the space.", "Our own script averages the atoms' charges, and gives any maximum of the density on a bond between two like atoms of a non-metal or metalloid to those atoms.", "The values leave out spin–orbit coupling.", "The remaining notes are on the crystal's structure and ground state.", "In our tests on oxides, the gap in r²SCAN with a U missed measured ones by 0.5 eV on average, and was about as often too wide as too narrow.", "r²SCAN+U+rVV10 can choose the wrong magnetic order, or give one to a crystal that really has none."], "caution": "The crystal's structure or ground state is in some doubt; see the notes after the results.", "values": {"mean_charges_e": {"Co": 1.48, "Sn": 1.57, "O": -1.27, "H": 0.65, "F": -0.79}, "mean_basin_volumes_Å3": {"Co": 9.3, "Sn": 25.7, "O": 18.0, "H": 1.6, "F": 16.1}}, "structure": {"cell": {"a": 6.546, "b": 6.963, "c": 6.879, "alpha": 77.11, "beta": 69.8, "gamma": 80.04}, "sites": [["Co", "1a", 0, 0, 0], ["Sn", "2i", 0.3455, 0.3783, 0.3271], ["O", "2i", 0.1724, 0.2444, 0.8397], ["O", "2i", 0.2026, 0.8304, 0.7645], ["O", "2i", 0.2122, 0.8882, 0.1685], ["H", "2i", 0.0824, 0.367, 0.8054], ["H", "2i", 0.1158, 0.7427, 0.7387], ["H", "2i", 0.2468, 0.9275, 0.633], ["H", "2i", 0.2665, 0.2775, 0.9091], ["H", "2i", 0.2476, 0.9657, 0.2535], ["H", "2i", 0.3498, 0.8209, 0.0883], ["F", "2i", 0.0346, 0.4188, 0.292], ["F", "2i", 0.3015, 0.0806, 0.4096], ["F", "2i", 0.4346, 0.3174, 0.023]], "relaxed_in": "r²SCAN+U+rVV10 (U = 2.3 eV on Co)", "starting_structure": "a measured one from the Crystallography Open Database"}, "ground_state": {"method": "r²SCAN+U+rVV10", "program": "our DFT code", "energy_above_hull_meV_per_atom": 0, "magnetic_order": "ferromagnetic", "kind_of_order_is_decided_in_this_method": false}, "notes_on_the_results": {"notes": ["The remaining notes are on the crystal's structure and ground state.", "Its volume ends 8% smaller than in the measured structure from which it began. The calculation leaves out thermal and zero-point expansion.", "The magnetic order is undecided, since the lowest states are too close to rank with confidence."]}, "run_times": {"this_property": ["Our DFT code, r²SCAN+U+rVV10 single point with Bader charges (27 atoms, 180 k-points, spin-polarised): 2.5 min on 16 vCPUs (Intel Xeon)."]}}